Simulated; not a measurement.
{"formula": "Cs3NaPt2(CN)8·3H2O", "space_group": "C2/c", "property": "Bader charges", "method": {"name": "r²SCAN+rVV10, with Bader's analysis of the density", "program": "our DFT code", "known_error": "In our tests on over 100 crystals, our DFT code's and VASP's mean charges of an element differed by 0.01 e in the median, and by about 0.3 e at most, in perchlorates, where our DFT code's match a calculation with all the electrons."}, "notes": ["Sites are numbered by element in the order of the structure's list, and are given only where an element's atoms differ by 0.05 e or more.", "A Bader charge is not an oxidation state: in a salt it's usually smaller, and in an alloy it also counts how the atoms share the space.", "Our own script averages the atoms' charges, and gives any maximum of the density on a bond between two like atoms of a non-metal or metalloid to those atoms.", "The values leave out spin–orbit coupling.", "The remaining notes are on the crystal's structure and ground state.", "In our tests on compounds of Rh, Ir, Pd, Pt or Au with oxygen or a halogen, the gap in r²SCAN+rVV10 was typically 30 to 50% narrower than HSE06's, which may itself be too wide.", "With spin–orbit coupling a gap in r²SCAN+rVV10 is usually too narrow, so it needn't be nearer the real one than the gap without."], "caution": "The crystal's structure or ground state is in some doubt; see the notes after the results.", "values": {"mean_charges_e": {"Cs": 0.9, "Na": 0.9, "Pt": 0.64, "C": 0.86, "O": -1.24, "N": -1.46, "H": 0.6}, "charges_of_unlike_sites_e": {"O1": -1.2, "O2": -1.26}, "mean_basin_volumes_Å3": {"Cs": 36.0, "Na": 8.5, "Pt": 20.6, "C": 10.8, "O": 20.1, "N": 20.8, "H": 2.3}}, "structure": {"cell": {"a": 17.397, "b": 6.99, "c": 18.158, "beta": 118.52}, "sites": [["Cs", "4e", 0, 0.0769, 0.25], ["Cs", "8f", 0.1208, 0.4845, 0.4825], ["Na", "4a", 0, 0, 0], ["Pt", "8f", 0.2421, 0.232, 0.7572], ["C", "8f", 0.1177, 0.2329, 0.6704], ["C", "8f", 0.1333, 0.2641, 0.1569], ["C", "8f", 0.2022, 0.2204, 0.8426], ["C", "8f", 0.2219, 0.2712, 0.3305], ["O", "4e", 0, 0.5038, 0.25], ["O", "8f", 0.1324, 0.0112, 0.4981], ["N", "8f", 0.044, 0.2329, 0.6205], ["N", "8f", 0.0595, 0.2587, 0.1075], ["N", "8f", 0.1748, 0.2018, 0.8893], ["N", "8f", 0.2026, 0.2769, 0.3836], ["H", "8f", 0.0311, 0.4131, 0.7308], ["H", "8f", 0.1455, 0.0589, 0.9588], ["H", "8f", 0.189, 0.0518, 0.5421]], "relaxed_in": "r²SCAN+rVV10", "starting_structure": "a calculated one from the Materials Cloud three-dimensional crystals database, as copied in the data set Massive Atomic Diversity"}, "ground_state": {"method": "r²SCAN+rVV10", "program": "our DFT code", "energy_above_hull_meV_per_atom": 98, "magnetic_order": "none"}, "notes_on_the_results": {"notes": ["The remaining notes are on the crystal's structure and ground state.", "The ground state's band edges weren't searched for again with spin–orbit coupling, so its gap with that may be too wide."]}, "run_times": {"this_property": ["Our DFT code, r²SCAN+rVV10 single point with Bader charges (62 atoms, 48 k-points): 59 s on 16 vCPUs (Intel Xeon)."]}}